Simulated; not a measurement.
{"formula": "Sc3PdSi3", "space_group": "C2/m", "property": "Bader charges", "method": {"name": "r²SCAN, with Bader's analysis of the density", "program": "our DFT code", "known_error": "In our tests on over 100 crystals, our DFT code's and VASP's mean charges of an element differed by 0.01 e in the median, and by about 0.3 e at most, in perchlorates, where our DFT code's match a calculation with all the electrons."}, "notes": ["Sites are numbered by element in the order of the structure's list, and are given only where an element's atoms differ by 0.05 e or more.", "A Bader charge is not an oxidation state: in a salt it's usually smaller, and in an alloy it also counts how the atoms share the space.", "Our own script averages the atoms' charges, and gives any maximum of the density on a bond between two like atoms of a non-metal or metalloid to those atoms.", "Electrons between the atoms, as in an electride, count as an atom's unless the density has a maximum there."], "caution": "The crystal's structure or ground state is in some doubt; see the notes after the results.", "values": {"mean_charges_e": {"Sc": 1.52, "Pd": -1.2, "Si": -1.12}, "charges_of_unlike_sites_e": {"Sc1": 1.57, "Sc2": 1.47, "Sc3": 1.52, "Si1": -0.44, "Si2": -1.54, "Si3": -1.38}, "mean_basin_volumes_Å3": {"Sc": 11.6, "Pd": 20.7, "Si": 22.4}}, "structure": {"cell": {"a": 10.027, "b": 4.035, "c": 12.905, "beta": 109.95}, "sites": [["Sc", "4i", 0.021, 0, 0.375], ["Sc", "4i", 0.1032, 0, 0.9228], ["Sc", "4i", 0.2379, 0, 0.2241], ["Pd", "4i", 0.2601, 0, 0.597], ["Si", "4i", 0.3778, 0, 0.4513], ["Si", "4i", 0.3843, 0, 0.925], ["Si", "4i", 0.4708, 0, 0.7697]], "relaxed_in": "r²SCAN", "starting_structure": "a calculated one from the Alexandria database"}, "ground_state": {"method": "r²SCAN", "program": "our DFT code", "energy_above_hull_meV_per_atom": 14, "magnetic_order": "none"}, "notes_on_the_results": {"notes": ["The remaining notes are on the crystal's structure and ground state.", "The crystal lies 14 meV per atom above another structure of this formula, one built by analogy with a form of Sc₃PtSi₃, in space group Pnma."]}, "run_times": {"this_property": ["Our DFT code, r²SCAN single point with Bader charges (14 atoms, 441 k-points): 17 s on 16 vCPUs (AMD EPYC)."]}}